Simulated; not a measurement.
{"title": "H₂O breaking the Si–N back bond (to *N) of (*N)₂(*NH)SiF, on β-Si₃N₄(0001) with 6.0 OH and 6.0 NH per nm²", "sort": "cleavage of a back bond", "process": "chemical etching, by neutral molecules or atoms in a vacuum, with no ions, light or solvent", "equation": "(*N)₂(*NH)SiF + H₂O(g) → (*N)(*NH)SiF(OH) + *NH", "notation": "A star marks an atom that is bound to the rest of the solid, a dot a dangling bond, and (g) one molecule or atom in the gas.", "surface": "β-Si₃N₄(0001) with 6.0 OH and 6.0 NH per nm². On the reacting Si atom, F took the place of OH.", "molecules": ["H₂O, water"], "series": [{"series": "A molecule breaks one of a surface atom's bonds (the proton's relay: none; the surface: β-Si₃N₄(0001) with 6.0 OH and 6.0 NH per nm²; the site: 1; the bond: to *N (a back bond); the atom's end groups: F; the atom's bonds to the solid: 3)", "what_changes": "the etchant", "here": "H₂O"}, {"series": "A molecule breaks one of a surface atom's bonds (the etchant: H₂O; the proton's relay: none; the surface: β-Si₃N₄(0001) with 6.0 OH and 6.0 NH per nm²; the site: 1; the atom's end groups: F; the atom's bonds to the solid: 3; the kind of bond: one to the solid)", "what_changes": "the bond", "here": "to *N (a back bond)"}, {"series": "A molecule breaks one of a surface atom's bonds (the etchant: H₂O; the proton's relay: none; the surface: β-Si₃N₄(0001) with 6.0 OH and 6.0 NH per nm²; the site: 1; the bond: to *N (a back bond); the atom's bonds to the solid: 3)", "what_changes": "the atom's end groups", "here": "F"}, {"series": "A molecule breaks one of a surface atom's bonds (the etchant: H₂O; the proton's relay: none; the atom's end groups: F; the atom's bonds to the solid: 3; the kind of bond: one to the solid)", "what_changes": "the surface and its site, and where an atom has unlike bonds the one that breaks", "here": "β-Si₃N₄(0001) with 6.0 OH and 6.0 NH per nm²; site 1; (*N)₂(*NH)SiF; bond to *N (a back bond)"}, {"series": "A molecule breaks one of a surface atom's bonds (the etchant: H₂O; the proton's relay: none; the surface: β-Si₃N₄(0001) with 6.0 OH and 6.0 NH per nm²; the site: 1; the atom's end groups at first: F; the kind of bond: one to the solid; the earlier steps' gas: HF)", "what_changes": "the number of earlier steps on that atom, and where an atom has unlike bonds the one that breaks", "here": "0, (*N)₂(*NH)SiF, bond to *N (a back bond)"}], "method": {"slab": "The slab was cut from the bulk crystal, with five atomic planes. Its lowest layers are held at the bulk's places, and their cut bonds are capped with H. Its top was annealed with the learned potential PET-MAD-S 1.6, and r²SCAN+rVV10 then chose among several forms. For this record DFT relaxed all but the 60 held atoms of the slab's 149 (Si₄₅N₆₀H₃₅O₈F), in a periodic cell of 13.16 by 13.16 Å at 120° (1.50 nm²) that is 25 Å high. The cell's sides and the held atoms' places were set beforehand, with our DFT code, another plane-wave PAW code.", "dft": "Plane-wave PAW DFT in VASP 6.6.1, with a cutoff of 500 eV, the Γ point alone, Gaussian smearing of 0.01 eV and a dipole correction. Each gas is one molecule in a box, at the same cutoff. The PAW datasets are VASP's F_GW_new, H_GW, N_GW_new, O_GW_new and Si, whose projectors are applied in real space on slabs. Structures were converged on r²SCAN+rVV10's own forces, to 0.03 eV/Å unless a doubt says otherwise, by our optimiser, in which a learned potential only chooses the next point. A few later relaxations took BFGS steps instead. Each energy is then a single point from a fresh start, with its total moment held at a whole number. Where a closed shell on a slab had orbitals that polarise easily, or a narrow gap, a start with opposed moments was tried too, and a triplet if that won, if the gap was narrow or, in r²SCAN+rVV10, if one atom had filled and empty levels close together. A molecule with a small gap was tried at other total moments. Other methods began from r²SCAN+rVV10's moments, and on a slab kept an open shell's total. The lowest state is given, and that search can miss a lower one. The values in HSE06-D3(BJ), rev-vdW-DF2 and RPBE are such single points on r²SCAN+rVV10's structures, and not those methods' own minima or saddles. RPBE has no dispersion term, so can put a state that dispersion binds, as it does a large adsorbed molecule, far too high. Short launches in RPBE start each run, seed its spins, and print the charges of r²SCAN+rVV10's orbitals, which they then hold still. Their energies and forces, of which VASP can warn, aren't used. HSE06's exact exchange is on VASP's coarser grid (PRECFOCK = Fast), which by an estimate puts about 1% of such cases off by 0.02 to 0.05 eV, or over 10% of a small value.", "search": "Paths were searched with the potential PET-MAD (PET-MAD-S 1.6, learned from r²SCAN without spin), with D3(BJ) added. From 2 choices of reacting atoms it relaxed 153 poses with the bonds half made, tried to climb from 3 of them to saddles, and drove the bonds from 16 other starts, and found 16 paths, repeats included. 5 of the lowest paths were then tried in DFT. The record gives one that runs downhill from the gas if there is one, and otherwise the lowest, preferring those without side reactions. Each saddle has a negative curvature in DFT, and was followed down on both sides. A lower path, or another reaction altogether, may exist. Any barrier between the gas and the path's start wasn't searched for in DFT. Beside those counts, a second search from 23 new starts, with another learned potential, offered DFT two further paths. The path that is given came from it. The lowest product was also sought by a second search, from new starts.", "clusters": "A value “on a cluster” is the slab's in HSE06-D3(BJ), plus the named method's less HSE06-D3(BJ)'s on H12FN3OSi3, which is cut from each structure around the reacting atoms, with H on its 9 cut bonds. A gas is its own cluster. Those runs are PySCF's, all-electron and scalar-relativistic (X2C), with density fitting and no counterpoise correction. The functionals are in x2c-TZVPPall with added diffuse functions, and the VV10 and rVV10 terms are evaluated on densities that were converged without them. CCSD(T) is on restricted Hartree–Fock orbitals in x2c-TZVPPall, with a frozen core, and without the empty natural orbitals that MP2 and HSE06 hardly fill. MP2 adds those orbitals and the step to x2c-QZVPPall with diffuse functions, without extrapolating. Whatever the cluster leaves out, such as most of a molecule's binding by dispersion, stays the hybrid's. As a test of the cut, the change from r²SCAN+rVV10 to HSE06-D3(BJ) in the reaction energy differs by 0.05 eV between cluster and slab, or 13% of that value. In six steps of deposition, ωB97M-V's values on a cluster lay a mean 0.07 eV (6%) from its values on the whole slab in our DFT code, mostly binding more, and 0.19 eV (25%) for one adsorption.", "zero_point_terms": "They are harmonic, from the vibrations of 11 atoms at and around the reacting bonds, with all the others held. DFT's are from central differences of 0.03 Å, which soften the turning of an X–H, so that a free H₂'s or HF's reads up to about 200i cm⁻¹. "}, "known_errors": ["Where 17 saddles from the same search were set against experiments, mostly for small molecules on silicon and metals, r²SCAN+rVV10's energy from the gas was off by 0.38 eV on average (70% of their mean size), and too low in 16. Against seven measured activation energies of eliminations from silanes, halodisilanes and germanes in the gas, r²SCAN+rVV10 with zero-point terms was off by 0.18 eV on average (8%), and missed our mark on the changes between like reactions (0.28 eV off, or about 100% of their mean size). On those molecules ωB97M-V (7%) and CCSD(T) (5%) met our marks. The highest step of one atom's removal didn't predict the measured activation energies of eight whole etches of Si and SiO₂, and missed our mark. Three of those, all by halogens or their atoms, had a stage for which no path to a stable product was found, and the other five were off by 0.8 eV on average (about 80%). These checks, and any counts of repeated searches, are from calculations in our DFT code, another code. The quickest 26 of 28 steps that were searched afresh in both codes had the same sort of outcome, though in one a search found only a part of the path. Their r²SCAN+rVV10 barriers and other energies differed by a mean 0.018 eV (under 2%), and by at most 0.05 eV but for two reaction energies (0.13 and 0.28 eV), whose searches probably found different products. The other 2 weren't compared.", "In a random 44 steps with a whole barrier, a harder search from another seed moved that by a mean 0.04 eV (3%), and lowered no highest saddle by over 0.05 eV, but in two it found only a barrier 0.3 or 0.5 eV (5 or 48%) higher. Of eight with a partial or stray path, it lowered one by 1.05 eV (75% of those barriers' mean). Of 11 with no barrier, it gave a saddle in one. ", "Energies are electronic ones, extrapolated to no smearing, with no zero-point, thermal or entropy terms and no spin–orbit coupling. They hold for this slab and coverage, and the slab's size wasn't varied for this case."], "doubts": ["Some of these results are doubtful; see the notes after them."], "reacting_bonds": {"mechanism_searched": "The reacting Si atom gains OH, and the N atom from which it parts gains H.", "site_and_mechanism": "directly", "bonds_to_form": ["Si85–O150", "N94–H151"], "bonds_to_break": ["O150–H151", "Si85–N94"]}, "outcome": "One saddle was found on the path.", "values": [{"quantity": "barrier, for a later part of the step", "definition": "The energy of the saddle less that of the adsorbed complex. The path itself starts 1.66 eV above the latter, and no barrier between those two was calculated.", "eV": {"r²SCAN+rVV10": 1.78, "CCSD(T) on a cluster": 1.93, "HSE06-D3(BJ)": 1.88, "rev-vdW-DF2": 1.7, "RPBE": 1.93, "ωB97M-V on a cluster": 1.85}, "agreement": "The slab's 3 methods with dispersion span 0.18 eV, or 10% of r²SCAN+rVV10's value.", "zero_point_term_to_add_eV": {"r²SCAN+rVV10": -0.02}}, {"quantity": "saddle's energy from the gas, for a later part of the step", "definition": "The energy of the saddle less that of the reactants apart. It's negative where the saddle lies below the gas's level.", "eV": {"r²SCAN+rVV10": 1.2, "CCSD(T) on a cluster": 1.42, "HSE06-D3(BJ)": 1.35, "rev-vdW-DF2": 1.19, "RPBE": 1.76, "ωB97M-V on a cluster": 1.32}, "agreement": "The slab's 3 methods with dispersion agree on the sign, and span 0.16 eV, or 13% of r²SCAN+rVV10's value. RPBE, without dispersion, has the same sign as r²SCAN+rVV10.", "zero_point_term_to_add_eV": {"r²SCAN+rVV10": 0.07}}, {"quantity": "reverse barrier, for a part of the step", "definition": "The energy of the saddle less that of the path's end.", "eV": {"r²SCAN+rVV10": 0.83, "CCSD(T) on a cluster": 0.9, "HSE06-D3(BJ)": 0.85, "rev-vdW-DF2": 0.66, "RPBE": 0.5, "ωB97M-V on a cluster": 0.89}, "agreement": "The slab's 3 methods with dispersion span 0.19 eV, or 23% of r²SCAN+rVV10's value.", "zero_point_term_to_add_eV": {"r²SCAN+rVV10": -0.04}}, {"quantity": "adsorption energy", "definition": "The energy of the adsorbed complex less that of the reactants apart. It's negative where the gas binds, before it reacts. Only places near the reacting sites were searched.", "eV": {"r²SCAN+rVV10": -0.58, "CCSD(T) on a cluster": -0.51, "HSE06-D3(BJ)": -0.53, "rev-vdW-DF2": -0.52, "RPBE": -0.17, "ωB97M-V on a cluster": -0.52}, "agreement": "The slab's 3 methods with dispersion agree on the sign, and span 0.06 eV, or 10% of r²SCAN+rVV10's value. RPBE, without dispersion, has the same sign as r²SCAN+rVV10.", "zero_point_term_to_add_eV": {"r²SCAN+rVV10": 0.09}}, {"quantity": "reaction energy", "definition": "The energy of the path's end less that of the reactants apart. It's negative where the step releases energy. The product is the minimum in which this path ends, and may not be the lowest.", "eV": {"r²SCAN+rVV10": 0.37, "CCSD(T) on a cluster": 0.52, "HSE06-D3(BJ)": 0.5, "rev-vdW-DF2": 0.53, "RPBE": 1.26, "ωB97M-V on a cluster": 0.44}, "agreement": "The slab's 3 methods with dispersion agree on the sign, and span 0.16 eV, or 43% of r²SCAN+rVV10's value. RPBE, without dispersion, has the same sign as r²SCAN+rVV10.", "zero_point_term_to_add_eV": {"r²SCAN+rVV10": 0.12}}, {"quantity": "reaction energy to the lowest product found", "definition": "The same equation's energy, to the lowest product found, which another step's search on this surface had reached, and DFT relaxed again here. No path to that product was calculated. This case's series take this value. Its route or site: directly. In it N79 is bonded to H151, Si43 and Si67; Si85 is bonded to O150, F149, N99 and N94; O150 is bonded to H152 and Si85; H151 is bonded to N79.", "eV": {"r²SCAN+rVV10": -0.05, "HSE06-D3(BJ)": 0.09, "rev-vdW-DF2": 0.06, "RPBE": 0.46}, "agreement": "The slab's 3 methods with dispersion disagree on the sign, and span 0.14 eV. RPBE, without dispersion, has the opposite sign to r²SCAN+rVV10."}], "notes": ["The first search's path had its top at +1.20 eV from the reactants apart in r²SCAN+rVV10, and a saddle at which none of the step's bonds was clearly changing. So the search was repeated from another seed. That gave a path whose saddles and end reach +1.29 eV, and whose end, which may be no minimum or may have reacted further, lies at +0.37 eV. It was less sound or not clearly better, so this record gives the first. The first's end lies at +0.37 eV.", "No rate is given, since the barrier or the vibrations that were calculated don't support one."], "states": {"about": "All of these are r²SCAN+rVV10's, unless a key names another method. An atom's number is its place in the cell, and a bonded neighbour is any atom within about 1.3 times the sum of the covalent radii, which at a saddle can be a mere contact. Energies count from the surface before the step, with any arriving gas far away. An imaginary wavenumber is from DFT's curvature along a direction that the optimiser's model gave, so its size is roughly a lower limit. Stiff vibrations are the harmonic ones above 1300 cm⁻¹, of the atoms around the reacting bonds alone. A slab's gap and edges are those of the whole thin slab at its k-points, surface states and underside included, so they aren't the material's own. Where a molecule has no bound empty level, its LUMO is a state of its box. The dipole is the whole cell's, and is positive where its positive end is on top. Bader's charges are from VASP's smooth valence density, in basins that critic2 found, and in tests lay up to 0.23 e from those of our DFT code (about 6% of Si's, and 10% of H's). ", "in_order": [{"state": "the surface before the step", "is": "a minimum", "lengths_Å": {"Si85–N94": 1.71}, "stiff_vibrations_per_cm": [3399], "bonded_neighbours_Å": {"Si85": "F149 1.60, N99 1.71, N94 1.71, N79 1.72", "N94": "Si85 1.71, Si88 1.72, Si91 1.72"}, "bader_charges_e": {"Si85": 3.15, "N94": -2.31}, "gap_eV": {"r²SCAN+rVV10": 4.62, "HSE06-D3(BJ)": 4.99}, "band_edges_from_the_vacuum_eV": {"r²SCAN+rVV10": {"highest_filled": -6.56, "lowest_empty": -1.94}, "HSE06-D3(BJ)": {"highest_filled": -7.22, "lowest_empty": -2.22}}, "dipole_e_Å": -1.18}, {"state": "the arriving gas", "is": "a molecule of H₂O", "lengths_Å": {"O150–H151": 0.96}, "stiff_vibrations_per_cm": [1629, 3778, 3882], "bonded_neighbours_Å": {"O150": "H151 0.96, H152 0.96", "H151": "O150 0.96"}, "bader_charges_e": {"O150": -1.25, "H151": 0.62}, "homo_lumo_gap_eV": {"r²SCAN+rVV10": 7.19, "HSE06-D3(BJ)": 7.95}}, {"state": "the adsorbed complex", "is": "a minimum off the path, the lowest that was found with the gas whole, which may lie at another site", "energy_eV": -0.58, "lengths_Å": {"O150–H151": 0.97, "O150–H141": 1.7, "H152–F149": 1.92}, "stiff_vibrations_per_cm": [1662, 3502, 3691, 3760], "bonded_neighbours_Å": {"H141": "O138 0.99", "F149": "Si85 1.62", "O150": "H152 0.97, H151 0.97", "H151": "O150 0.97", "H152": "O150 0.97"}, "bader_charges_e": {"H141": 0.69, "F149": -0.86, "O150": -1.29, "H151": 0.65, "H152": 0.66, "sum over the atoms from the gas": 0.02}, "gap_eV": {"r²SCAN+rVV10": 4.63, "HSE06-D3(BJ)": 5.04}, "dipole_e_Å": -1.17}, {"state": "the path's start", "is": "a minimum", "energy_eV": 1.08, "lengths_Å": {"Si85–O150": 1.73, "N94–H151": 1.03, "O150–H151": 2.29, "Si85–N94": 1.9}}, {"state": "the saddle", "is": "a saddle", "energy_eV": 1.2, "lengths_Å": {"Si85–O150": 1.75, "N94–H151": 1.03, "O150–H151": 2.86, "Si85–N94": 1.93}, "angles_deg": {"H151–O150–Si85": 56, "N94–Si85–O150": 111, "O150–H151–N94": 90, "Si85–N94–H151": 102}, "imaginary_wavenumber_per_cm": 411, "stiff_vibrations_per_cm": [3330, 3508, 3812], "bonded_neighbours_Å": {"Si85": "F149 1.69, N99 1.74, N79 1.82, N94 1.93, O150 1.75", "N94": "H151 1.03, Si88 1.84, Si91 1.84, Si85 1.93", "O150": "H152 0.96, Si85 1.75", "H151": "N94 1.03"}, "bader_charges_e": {"Si85": 3.16, "N94": -2.01, "O150": -1.41, "H151": 0.48, "sum over the atoms from the gas": -0.32}, "gap_eV": {"r²SCAN+rVV10": 4.64, "HSE06-D3(BJ)": 5.02}, "dipole_e_Å": -0.95}, {"state": "the path's end", "is": "a minimum", "energy_eV": 0.37, "lengths_Å": {"Si85–O150": 1.65, "N94–H151": 1.01, "O150–H151": 3.82, "Si85–N94": 2.89}, "stiff_vibrations_per_cm": [3509, 3523, 3733], "bonded_neighbours_Å": {"Si85": "F149 1.62, O150 1.65, N99 1.69, N79 1.73", "N94": "H151 1.01, Si91 1.70, Si88 1.71", "O150": "H152 0.96, Si85 1.65", "H151": "N94 1.01"}, "bader_charges_e": {"Si85": 3.17, "N94": -2.0, "O150": -1.47, "H151": 0.47, "sum over the atoms from the gas": -0.34}, "gap_eV": {"r²SCAN+rVV10": 4.64, "HSE06-D3(BJ)": 5.02}, "dipole_e_Å": -1.1}]}, "structures": {"about": "Positions in Å of the reacting groups and the atoms that hold them, with the vacuum along +z. The minima and saddles are r²SCAN+rVV10's. The slab is periodic in its plane, so two bonded atoms may be printed a cell apart.", "the path's start": "N79 1.91 1.40 11.64; Si85 1.47 2.05 13.33; Si88 4.00 4.04 12.99; Si91 1.12 5.17 13.00; N94 2.24 3.78 13.37; N99 -0.15 2.48 12.86; F149 2.76 1.17 13.94; O150 1.00 2.03 14.99; H151 2.26 3.85 14.41; H152 0.27 2.60 15.24", "the saddle": "N79 1.90 1.37 11.63; Si85 1.43 1.98 13.28; Si88 3.99 4.02 13.00; Si91 1.10 5.14 13.00; N94 2.22 3.74 13.42; N99 -0.11 2.62 12.79; F149 2.79 1.24 13.97; O150 0.69 1.51 14.79; H151 2.28 3.86 14.44; H152 0.48 2.21 15.41", "the path's end": "N79 1.82 1.21 11.58; Si85 1.08 1.41 13.13; Si88 3.97 4.06 13.05; Si91 1.15 5.24 13.05; N94 2.29 4.02 13.37; N99 -0.11 2.58 12.88; F149 2.23 1.57 14.26; O150 0.18 0.31 13.96; H151 2.11 3.59 14.27; H152 0.66 -0.38 14.43"}, "notes_on_the_results": {"doubts": ["The crystal's own narrow channels run straight through the slab, to its held back. Its lowest empty level lies at its back.", "The path's start lies 1.66 eV above the adsorbed complex. No path up to it was converged, so a higher saddle may lie there.", "At the path's start O150–H151 parted already. No saddle was located for that, and one may lie higher.", "At the saddle none of the step's own bonds is clearly forming or breaking: each is either well beyond a bond's length or little changed by the unstable mode, in which H152 moves most. So it's either a very loose saddle or that of another motion on the way, such as a group's turning. Values that rest on it are this path's, and a better path may lie lower."]}, "run_times": ["search for the lowest product with the learned potential PET-MAD and D3(BJ) (152 atoms): 951 s on 16 vCPUs (AMD EPYC).", "search for the step's paths with the learned potential PET-MAD and D3(BJ), 2 runs (152 atoms): 2,638 to 5,498 s each on 16 vCPUs (AMD EPYC, Intel Xeon).", "starts for a second search with the learned potential PET-MAD and D3(BJ), 2 runs (152 atoms): 335 to 439 s each on 8 vCPUs (AMD EPYC).", "searches for saddles and their ends with a learned potential, and not DFT, 2 runs (152 atoms): 45 to 61 s each on one shared H100.", "single points on a second search's paths with the learned potential PET-MAD and D3(BJ), 2 runs (152 atoms): 105 to 213 s each on 4 vCPUs (AMD EPYC, Intel Xeon).", "first guesses at the step's saddles with the learned potential PET-MAD and D3(BJ) (152 atoms): 395 s on 16 vCPUs (AMD EPYC).", "relaxations with a learned potential, and not DFT (152 atoms): 49 s on one shared H100.", "checks of the proposed structures with the learned potential PET-MAD and D3(BJ) (152 atoms): 40 s on 8 vCPUs (AMD EPYC).", "single points of a molecule or a capped cluster in HSE06-D3(BJ), ωB97M-V, r²SCAN+rVV10, in a triple-zeta basis, in PySCF, 5 runs (3 to 20 atoms): 12 to 165 s each on 8 vCPUs (AMD EPYC).", "CCSD(T) of a molecule or a capped cluster in a triple-zeta basis, with MP2 in a quadruple-zeta one, in PySCF, 4 runs (17 to 20 atoms): 196 to 823 s each on 16 vCPUs (AMD EPYC, Intel Xeon).", "CCSD(T) of a molecule or a capped cluster in a triple-zeta basis, with MP2 in a quadruple-zeta one, in PySCF (3 atoms): 6 s on 8 vCPUs (AMD EPYC)."]}